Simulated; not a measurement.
{"formula": "Na3Dy2YTe6", "space_group": "C2/m", "property": "relaxed structure and formation energy", "method": {"name": "r²SCAN+rVV10", "program": "our DFT code"}, "notes": ["A learned potential took the relaxation's first steps, and DFT finished it. No distortion of lower symmetry was looked for, except any that an order of spins or orbitals brings, so the crystal may be unstable against one.", "The values with spin–orbit coupling rest on a further run, with no atom moved. All the others leave it out. In our tests on six compounds, our DFT code and VASP differed by 0.01 eV per atom on average in the coupling's effect on the formation energy.", "The hull is built from a list of measured and predicted phases of these elements, in the same method. Most of those were relaxed by a learned potential and then loosely by DFT, which in a few left the potential's cell as it was.", "A label such as Na1 counts that element's sites, in the structure's order.", "The formation energy is relative to bcc Na, hcp Dy (taken without spin, though weak 5d moments would lower that metal by about 20 meV per atom in r²SCAN with 4f frozen), hcp Y (ferromagnetic in r²SCAN+rVV10, unlike the real metal; the moments lower that metal by about 40 meV per Y atom) and trigonal Te.", "Our list of phases has no other structure of this formula, so none was compared.", "Dy is calculated as trivalent, with its 4f electrons held in the core, so their moment and levels are left out. Its PAW file is pslibrary's, regenerated with an added f projector that was set by agreement with VASP.", "Holding 4f in the core leaves false steps in formation energy from one lanthanide to the next. The energy above the hull mostly cancels these steps. A frozen 4f shell overstates the lanthanides' contraction. In our r²SCAN tests against measured cells, insulators' volumes were typically 2% too large with Pr or Nd and 1 to 2% too small with Dy to Tm, against 0.5% too large with Y, La or Lu.", "The gap in r²SCAN+rVV10 is typically 20 to 30% too narrow, by our tests.", "With spin–orbit coupling a gap in r²SCAN+rVV10 is usually too narrow, so it needn't be nearer the real one than the gap without.", "Its values with spin–orbit coupling are our DFT code's without it, plus the changes that VASP finds in r²SCAN, since our DFT code can't add it with our PAW files that hold 4f electrons in the core."], "values": {"formation_energy_eV_per_atom": -1.571, "energy_above_hull_meV_per_atom": 0, "band_gap_eV": 1.45, "gap_is_direct": false, "least_direct_gap_eV": 2.08, "density_g_per_cm3": 5.58, "volume_Å3_per_atom": 30.98, "magnetic_order_without_4f_moments": "none", "formation_energy_with_spin_orbit_eV_per_atom": -1.558, "band_gap_with_spin_orbit_eV": 1.15, "least_direct_gap_with_spin_orbit_eV": 1.94, "dimensions_of_bonding": 3, "is_polar": false, "nearest_neighbours_Å": {"Dy–Te": 3.08, "Y–Te": 3.08, "Na–Te": 3.2}, "neighbours": {"Na1": "6 Te (2 at 3.20 and 4 at 3.21 Å) [NaTe₆ octahedron, angles 86 to 94°]", "Na2": "6 Te at 3.21 Å [NaTe₆ octahedron, angles 86 to 94°]", "Dy": "6 Te at 3.08 Å [DyTe₆ octahedron]", "Y": "6 Te at 3.08 Å [YTe₆ octahedron]", "Te1": "2 Dy at 3.08 Å, 1 Y at 3.08 Å and 3 Na (1 at 3.20 and 2 at 3.21 Å)", "Te2": "2 Dy at 3.08 Å, 1 Y at 3.08 Å and 3 Na at 3.21 Å"}, "lowest_mixture_of_other_formulas": [{"formula": "NaDyTe2", "space_group": "R-3m", "share_of_atoms": 0.667, "formation_energy_eV_per_atom": -1.569, "structure_is_by_analogy": true}, {"formula": "NaYTe2", "space_group": "R-3m", "share_of_atoms": 0.333, "formation_energy_eV_per_atom": -1.577, "structure_is_by_analogy": true}], "energy_above_that_mixture_meV_per_atom": 0}, "structure": {"cell": {"a": 7.604, "b": 13.167, "c": 7.847, "beta": 108.84}, "sites": [["Na", "2a", 0, 0, 0], ["Na", "4g", 0, 0.3336, 0], ["Dy", "4h", 0, 0.1667, 0.5], ["Y", "2d", 0, 0.5, 0.5], ["Te", "4i", 0.2446, 0, 0.7354], ["Te", "8j", 0.2455, 0.333, 0.7354]], "relaxed_in": "r²SCAN+rVV10", "before_relaxation": {"source": "a calculated one from the Alexandria database", "space_group": "C2/m", "cell": {"a": 7.669, "b": 13.283, "c": 7.987, "beta": 108.67}, "sites": [["Na", "2a", 0, 0, 0], ["Na", "4g", 0, 0.3333, 0], ["Dy", "4h", 0, 0.1666, 0.5], ["Y", "2d", 0, 0.5, 0.5], ["Te", "4i", 0.2437, 0, 0.7321], ["Te", "8j", 0.2442, 0.3332, 0.7321]]}}, "notes_on_the_results": {"notes": ["Through its 6 Te, each Na shares edges with 6 Na, 4 Dy and 2 Y, and corners with 4 Dy and 2 Y. Through its 6 Te, Dy shares edges with 6 Na, 3 Dy and 3 Y, and corners with 6 Na. Through its 6 Te, Y shares edges with 6 Na and 6 Dy, and corners with 6 Na.", "No moments survive from a start with parallel spins.", "The band gap is indirect, from Γ to the zone-boundary point k = (0, 1, 0). The least direct gap lies at a point near k = (0.01, 0.8, 0). Here k is in the reciprocal axes of the conventional cell.", "In VASP's r²SCAN, the gap with spin–orbit coupling is 1.18 eV, against 1.48 eV without it. Its band edges weren't searched for again with spin–orbit coupling, so its gap with that may be too wide."], "on_the_method": {"known_error": "On compounds with a large volume per atom in our tests, it missed measured formation enthalpies by 0.06 eV per atom and volumes by 1.7% on average. Its competing phases and elements may have used any of our builds. Put on one zero, their energies agreed within 0.13 meV per atom in nine of ten, but about one magnetic run in fifty ended in another state."}}, "run_times": {"relaxation_and_ground_state": ["The learned potential PET-OMat, first guess at the structure, which DFT may not use (12 atoms): 12 s on 4 vCPUs (AMD EPYC).", "Our DFT code, r²SCAN+rVV10 single point (12 atoms, 3×3×3 k-mesh, spin-polarised): 38 s on 4 vCPUs (Intel Xeon).", "Our DFT code, r²SCAN+rVV10 single point (12 atoms, 96 k-points): 12 s on 16 vCPUs (Intel Xeon).", "Our DFT code, r²SCAN+rVV10 relaxation (12 atoms, 3×3×3 k-mesh, 5 steps): 15 s on 16 vCPUs (Intel Xeon).", "Our DFT code, r²SCAN+rVV10 single point with band energies, 3 runs (12 atoms, 3×3×3 k-mesh): from 8 s (bands at 48 k-points) to 14 s (bands at 72 k-points) on 16 vCPUs (Intel Xeon), summing to 30 s."]}}